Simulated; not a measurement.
{"formula": "Bi4Ti3O12", "space_group": "Cc", "property": "infrared spectrum", "method": {"name": "r²SCAN, from the harmonic vibrations at Γ and the Born charges", "program": "dft", "known_error": "In our tests of r²SCAN on 200 measured infrared and Raman lines of 41 crystals, half of the frequencies were within 1.6% and nine in ten within 7%, soft ones worst, but no intensity was compared with a measurement."}, "notes": ["By symmetry, the optical modes are 55A′ + 56A″, seen in both Raman and infrared spectra.", "Only a few kinds of bond are examined in naming a mode's motion, so it may also stretch others.", "The lines are at their harmonic, transverse frequencies. Stability away from Γ wasn't calculated. Intensities are areas, averaged over directions and for a mole of the formula as it's written. A relative one has the largest as 100. Brackets give the direction of the field that is absorbed. Only the main shares of the kinetic energy are given.", "r²SCAN can greatly overstate the polar distortion of a salt of Pb or Bi, and the frequencies and the static permittivity may then be well off.", "The values leave out spin–orbit coupling.", "The remaining notes are on the crystal's structure and ground state.", "With spin–orbit coupling a gap in r²SCAN is usually too narrow, so it needn't be nearer the real one than the gap without."], "caution": "Some of these results are doubtful; see the notes after them.", "structure": {"cell": {"a": 33.182, "b": 5.397, "c": 5.457, "beta": 90.08}, "sites": [["Bi", "4a", 0, 0.2411, 0], ["Bi", "4a", 0.0768, 0.2506, 0.4926], ["Bi", "4a", 0.2231, 0.2552, 0.474], ["Bi", "4a", 0.3564, 0.2501, 0.4682], ["Ti", "4a", 0.161, 0.2487, 0.9239], ["Ti", "4a", 0.2917, 0.2468, 0.9266], ["Ti", "4a", 0.4182, 0.2478, 0.921], ["O", "4a", 0.0394, 0.4969, 0.2196], ["O", "4a", 0.0395, 0.0021, 0.7149], ["O", "4a", 0.1088, 0.2155, 0.9177], ["O", "4a", 0.1687, 0.4665, 0.6263], ["O", "4a", 0.1787, 0.0148, 0.1738], ["O", "4a", 0.234, 0.3142, 0.879], ["O", "4a", 0.2844, 0.0405, 0.6053], ["O", "4a", 0.3014, 0.4702, 0.1718], ["O", "4a", 0.3503, 0.1766, 0.8757], ["O", "4a", 0.4014, 0.4706, 0.1771], ["O", "4a", 0.4148, 0.0499, 0.6033], ["O", "4a", 0.471, 0.301, 0.9094]], "relaxed_in": "r²SCAN", "starting_structure": "a calculated one from the Materials Project"}, "values": {"infrared_active_lines": 111, "strongest_line_cm-1": 244, "its_intensity_km_per_mol": 3772, "total_intensity_km_per_mol": 29966, "highest_polar_longitudinal_frequency_cm-1": 876, "lines": [{"frequency_cm-1": 23, "symmetry": "A″ (∥ b)", "relative_intensity": 2, "raman_active": true, "kinetic_energy": "Bi 86%"}, {"frequency_cm-1": 32, "symmetry": "A′ (⊥ b)", "relative_intensity": 10, "raman_active": true, "kinetic_energy": "Bi 73%, O 19%"}, {"frequency_cm-1": 43, "symmetry": "A′ (⊥ b)", "relative_intensity": 6, "raman_active": true, "kinetic_energy": "Bi 78%, O 16%"}, {"frequency_cm-1": 45, "symmetry": "A″ (∥ b)", "relative_intensity": 0, "raman_active": true, "kinetic_energy": "Bi 92%"}, {"frequency_cm-1": 49, "symmetry": "A″ (∥ b)", "relative_intensity": 0, "raman_active": true, "kinetic_energy": "Bi 89%"}, {"frequency_cm-1": 55, "symmetry": "A′ (⊥ b)", "relative_intensity": 2, "raman_active": true, "kinetic_energy": "Bi 89%"}, {"frequency_cm-1": 57, "symmetry": "A′ (⊥ b)", "relative_intensity": 0, "raman_active": true, "kinetic_energy": "Bi 79%"}, {"frequency_cm-1": 62, "symmetry": "A″ (∥ b)", "relative_intensity": 0, "raman_active": true, "kinetic_energy": "Bi 92%"}, {"frequency_cm-1": 66, "symmetry": "A″ (∥ b)", "relative_intensity": 0, "raman_active": true, "kinetic_energy": "Bi 96%"}, {"frequency_cm-1": 69, "symmetry": "A′ (⊥ b)", "relative_intensity": 0, "raman_active": true, "kinetic_energy": "Bi 93%"}, {"frequency_cm-1": 72, "symmetry": "A″ (∥ b)", "relative_intensity": 0, "raman_active": true, "kinetic_energy": "Bi 96%"}, {"frequency_cm-1": 74, "symmetry": "A′ (⊥ b)", "relative_intensity": 0, "raman_active": true, "kinetic_energy": "Bi 92%"}, {"frequency_cm-1": 76, "symmetry": "A′ (⊥ b)", "relative_intensity": 0, "raman_active": true, "kinetic_energy": "Bi 75%, O 20%"}, {"frequency_cm-1": 90, "symmetry": "A′ (⊥ b)", "relative_intensity": 0, "raman_active": true, "kinetic_energy": "Bi 67%, O 21%"}, {"frequency_cm-1": 92, "symmetry": "A″ (∥ b)", "relative_intensity": 11, "raman_active": true, "kinetic_energy": "Bi 86%"}, {"frequency_cm-1": 96, "symmetry": "A″ (∥ b)", "relative_intensity": 30, "raman_active": true, "kinetic_energy": "Bi 65%, O 27%"}, {"frequency_cm-1": 100, "symmetry": "A″ (∥ b)", "relative_intensity": 10, "raman_active": true, "kinetic_energy": "Bi 72%, O 20%"}, {"frequency_cm-1": 106, "symmetry": "A″ (∥ b)", "relative_intensity": 0, "raman_active": true, "kinetic_energy": "Bi 70%, O 20%"}, {"frequency_cm-1": 109, "symmetry": "A″ (∥ b)", "relative_intensity": 5, "raman_active": true, "kinetic_energy": "Bi 86%"}, {"frequency_cm-1": 111, "symmetry": "A′ (⊥ b)", "relative_intensity": 0, "raman_active": true, "kinetic_energy": "O 71%, Bi 27%"}, {"frequency_cm-1": 119, "symmetry": "A″ (∥ b)", "relative_intensity": 2, "raman_active": true, "kinetic_energy": "Bi 40%, O 34%, Ti 26%"}, {"frequency_cm-1": 125, "symmetry": "A′ (⊥ b)", "relative_intensity": 23, "raman_active": true, "kinetic_energy": "O 50%, Bi 34%, Ti 15%"}, {"frequency_cm-1": 135, "symmetry": "A′ (⊥ b)", "relative_intensity": 9, "raman_active": true, "kinetic_energy": "O 47%, Ti 31%, Bi 23%"}, {"frequency_cm-1": 135, "symmetry": "A″ (∥ b)", "relative_intensity": 0, "raman_active": true, "kinetic_energy": "O 50%, Ti 42%"}, {"frequency_cm-1": 141, "symmetry": "A′ (⊥ b)", "relative_intensity": 3, "raman_active": true, "kinetic_energy": "Bi 46%, O 40%"}, {"frequency_cm-1": 150, "symmetry": "A′ (⊥ b)", "relative_intensity": 3, "raman_active": true, "kinetic_energy": "O 60%, Ti 32%"}, {"frequency_cm-1": 154, "symmetry": "A″ (∥ b)", "relative_intensity": 0, "raman_active": true, "kinetic_energy": "Bi 82%, O 15%"}, {"frequency_cm-1": 155, "symmetry": "A′ (⊥ b)", "relative_intensity": 2, "raman_active": true, "kinetic_energy": "Bi 65%, O 25%"}, {"frequency_cm-1": 158, "symmetry": "A′ (⊥ b)", "relative_intensity": 8, "raman_active": true, "kinetic_energy": "O 45%, Bi 39%, Ti 16%"}, {"frequency_cm-1": 163, "symmetry": "A′ (⊥ b)", "relative_intensity": 2, "raman_active": true, "kinetic_energy": "O 54%, Bi 28%, Ti 17%"}, {"frequency_cm-1": 173, "symmetry": "A′ (⊥ b)", "relative_intensity": 10, "raman_active": true, "kinetic_energy": "O 57%, Bi 23%, Ti 20%"}, {"frequency_cm-1": 176, "symmetry": "A′ (⊥ b)", "relative_intensity": 3, "raman_active": true, "kinetic_energy": "O 71%, Bi 20%"}, {"frequency_cm-1": 177, "symmetry": "A″ (∥ b)", "relative_intensity": 0, "raman_active": true, "kinetic_energy": "O 83%"}, {"frequency_cm-1": 183, "symmetry": "A′ (⊥ b)", "relative_intensity": 0, "raman_active": true, "kinetic_energy": "O 86%"}, {"frequency_cm-1": 188, "symmetry": "A″ (∥ b)", "relative_intensity": 0, "raman_active": true, "kinetic_energy": "O 83%"}, {"frequency_cm-1": 195, "symmetry": "A′ (⊥ b)", "relative_intensity": 0, "raman_active": true, "kinetic_energy": "O 56%, Ti 25%, Bi 19%"}, {"frequency_cm-1": 195, "symmetry": "A″ (∥ b)", "relative_intensity": 0, "raman_active": true, "kinetic_energy": "O 80%"}, {"frequency_cm-1": 205, "symmetry": "A′ (⊥ b)", "relative_intensity": 3, "raman_active": true, "kinetic_energy": "O 61%, Ti 21%, Bi 17%"}, {"frequency_cm-1": 212, "symmetry": "A′ (⊥ b)", "relative_intensity": 0, "raman_active": true, "kinetic_energy": "O 80%"}, {"frequency_cm-1": 213, "symmetry": "A″ (∥ b)", "relative_intensity": 0, "raman_active": true, "kinetic_energy": "O 78%, Ti 21%"}, {"frequency_cm-1": 216, "symmetry": "A″ (∥ b)", "relative_intensity": 0, "raman_active": true, "kinetic_energy": "O 80%, Ti 16%"}, {"frequency_cm-1": 227, "symmetry": "A′ (⊥ b)", "relative_intensity": 3, "raman_active": true, "kinetic_energy": "O 84%"}, {"frequency_cm-1": 227, "symmetry": "A″ (∥ b)", "relative_intensity": 2, "raman_active": true, "kinetic_energy": "O 50%, Ti 48%"}, {"frequency_cm-1": 233, "symmetry": "A″ (∥ b)", "relative_intensity": 2, "raman_active": true, "kinetic_energy": "O 69%, Ti 30%"}, {"frequency_cm-1": 244, "symmetry": "A″ (∥ b)", "relative_intensity": 100, "raman_active": true, "kinetic_energy": "Ti 49%, O 48%"}, {"frequency_cm-1": 245, "symmetry": "A′ (⊥ b)", "relative_intensity": 19, "raman_active": true, "kinetic_energy": "O 72%, Ti 23%"}, {"frequency_cm-1": 250, "symmetry": "A″ (∥ b)", "relative_intensity": 12, "raman_active": true, "kinetic_energy": "O 57%, Ti 42%"}, {"frequency_cm-1": 252, "symmetry": "A′ (⊥ b)", "relative_intensity": 9, "raman_active": true, "kinetic_energy": "O 82%"}, {"frequency_cm-1": 255, "symmetry": "A″ (∥ b)", "relative_intensity": 29, "raman_active": true, "kinetic_energy": "Ti 50%, O 48%"}, {"frequency_cm-1": 263, "symmetry": "A′ (⊥ b)", "relative_intensity": 4, "raman_active": true, "kinetic_energy": "O 93%"}, {"frequency_cm-1": 264, "symmetry": "A″ (∥ b)", "relative_intensity": 13, "raman_active": true, "kinetic_energy": "O 57%, Ti 42%"}, {"frequency_cm-1": 270, "symmetry": "A′ (⊥ b)", "relative_intensity": 16, "raman_active": true, "kinetic_energy": "O 62%, Ti 38%"}, {"frequency_cm-1": 270, "symmetry": "A″ (∥ b)", "relative_intensity": 8, "raman_active": true, "kinetic_energy": "O 78%, Ti 20%"}, {"frequency_cm-1": 279, "symmetry": "A′ (⊥ b)", "relative_intensity": 81, "raman_active": true, "kinetic_energy": "O 59%, Ti 39%"}, {"frequency_cm-1": 287, "symmetry": "A″ (∥ b)", "relative_intensity": 0, "raman_active": true, "kinetic_energy": "O 88%"}, {"frequency_cm-1": 289, "symmetry": "A′ (⊥ b)", "relative_intensity": 0, "raman_active": true, "kinetic_energy": "O 67%, Ti 31%"}, {"frequency_cm-1": 292, "symmetry": "A″ (∥ b)", "relative_intensity": 1, "raman_active": true, "kinetic_energy": "O 93%"}, {"frequency_cm-1": 304, "symmetry": "A′ (⊥ b)", "relative_intensity": 20, "raman_active": true, "kinetic_energy": "O 65%, Ti 33%"}, {"frequency_cm-1": 307, "symmetry": "A″ (∥ b)", "relative_intensity": 0, "raman_active": true, "kinetic_energy": "O 64%, Ti 34%"}, {"frequency_cm-1": 316, "symmetry": "A″ (∥ b)", "relative_intensity": 0, "raman_active": true, "kinetic_energy": "O 98%"}, {"frequency_cm-1": 316, "symmetry": "A′ (⊥ b)", "relative_intensity": 13, "raman_active": true, "kinetic_energy": "O 69%, Ti 29%"}, {"frequency_cm-1": 325, "symmetry": "A″ (∥ b)", "relative_intensity": 0, "raman_active": true, "kinetic_energy": "O 81%, Ti 18%"}, {"frequency_cm-1": 331, "symmetry": "A′ (⊥ b)", "relative_intensity": 4, "raman_active": true, "kinetic_energy": "O 63%, Ti 36%"}, {"frequency_cm-1": 331, "symmetry": "A″ (∥ b)", "relative_intensity": 5, "raman_active": true, "kinetic_energy": "O 83%, Ti 16%"}, {"frequency_cm-1": 334, "symmetry": "A′ (⊥ b)", "relative_intensity": 5, "raman_active": true, "kinetic_energy": "O 92%"}, {"frequency_cm-1": 352, "symmetry": "A′ (⊥ b)", "relative_intensity": 2, "raman_active": true, "kinetic_energy": "O 67%, Ti 32%"}, {"frequency_cm-1": 354, "symmetry": "A″ (∥ b)", "relative_intensity": 0, "raman_active": true, "kinetic_energy": "O 90%"}, {"frequency_cm-1": 360, "symmetry": "A″ (∥ b)", "relative_intensity": 0, "raman_active": true, "kinetic_energy": "O 51%, Ti 48%"}, {"frequency_cm-1": 361, "symmetry": "A′ (⊥ b)", "relative_intensity": 59, "raman_active": true, "kinetic_energy": "O 76%, Ti 24%"}, {"frequency_cm-1": 369, "symmetry": "A′ (⊥ b)", "relative_intensity": 8, "raman_active": true, "kinetic_energy": "O 84%"}, {"frequency_cm-1": 369, "symmetry": "A″ (∥ b)", "relative_intensity": 0, "raman_active": true, "kinetic_energy": "O 97%"}, {"frequency_cm-1": 376, "symmetry": "A′ (⊥ b)", "relative_intensity": 8, "raman_active": true, "kinetic_energy": "O 78%, Ti 21%"}, {"frequency_cm-1": 386, "symmetry": "A″ (∥ b)", "relative_intensity": 0, "raman_active": true, "kinetic_energy": "O 85%"}, {"frequency_cm-1": 386, "symmetry": "A′ (⊥ b)", "relative_intensity": 20, "raman_active": true, "kinetic_energy": "O 84%, Ti 16%"}, {"frequency_cm-1": 388, "symmetry": "A′ (⊥ b)", "relative_intensity": 2, "raman_active": true, "kinetic_energy": "O 72%, Ti 27%"}, {"frequency_cm-1": 390, "symmetry": "A′ (⊥ b)", "relative_intensity": 2, "raman_active": true, "kinetic_energy": "O 92%"}, {"frequency_cm-1": 398, "symmetry": "A′ (⊥ b)", "relative_intensity": 4, "raman_active": true, "kinetic_energy": "O 96%"}, {"frequency_cm-1": 402, "symmetry": "A″ (∥ b)", "relative_intensity": 0, "raman_active": true, "kinetic_energy": "Ti 63%, O 35%"}, {"frequency_cm-1": 405, "symmetry": "A″ (∥ b)", "relative_intensity": 0, "raman_active": true, "kinetic_energy": "O 96%"}, {"frequency_cm-1": 409, "symmetry": "A″ (∥ b)", "relative_intensity": 0, "raman_active": true, "kinetic_energy": "Ti 67%, O 32%"}, {"frequency_cm-1": 418, "symmetry": "A″ (∥ b)", "relative_intensity": 0, "raman_active": true, "kinetic_energy": "O 93%"}, {"frequency_cm-1": 440, "symmetry": "A′ (⊥ b)", "relative_intensity": 2, "raman_active": true, "kinetic_energy": "O 91%"}, {"frequency_cm-1": 441, "symmetry": "A″ (∥ b)", "relative_intensity": 2, "raman_active": true, "kinetic_energy": "O 80%, Ti 20%", "motion": "stretches Ti–O"}, {"frequency_cm-1": 450, "symmetry": "A″ (∥ b)", "relative_intensity": 6, "raman_active": true, "kinetic_energy": "O 98%"}, {"frequency_cm-1": 459, "symmetry": "A′ (⊥ b)", "relative_intensity": 0, "raman_active": true, "kinetic_energy": "O 90%"}, {"frequency_cm-1": 463, "symmetry": "A′ (⊥ b)", "relative_intensity": 6, "raman_active": true, "kinetic_energy": "O 87%"}, {"frequency_cm-1": 466, "symmetry": "A″ (∥ b)", "relative_intensity": 0, "raman_active": true, "kinetic_energy": "O 100%"}, {"frequency_cm-1": 479, "symmetry": "A″ (∥ b)", "relative_intensity": 0, "raman_active": true, "kinetic_energy": "O 96%"}, {"frequency_cm-1": 485, "symmetry": "A″ (∥ b)", "relative_intensity": 0, "raman_active": true, "kinetic_energy": "O 85%", "motion": "stretches Ti–O"}, {"frequency_cm-1": 489, "symmetry": "A′ (⊥ b)", "relative_intensity": 18, "raman_active": true, "kinetic_energy": "O 82%, Ti 17%", "motion": "stretches Ti–O"}, {"frequency_cm-1": 494, "symmetry": "A″ (∥ b)", "relative_intensity": 0, "raman_active": true, "kinetic_energy": "O 92%"}, {"frequency_cm-1": 509, "symmetry": "A′ (⊥ b)", "relative_intensity": 12, "raman_active": true, "kinetic_energy": "O 83%, Ti 16%", "motion": "stretches Ti–O"}, {"frequency_cm-1": 513, "symmetry": "A″ (∥ b)", "relative_intensity": 11, "raman_active": true, "kinetic_energy": "O 96%", "motion": "stretches Ti–O"}, {"frequency_cm-1": 520, "symmetry": "A″ (∥ b)", "relative_intensity": 7, "raman_active": true, "kinetic_energy": "O 96%", "motion": "stretches Ti–O"}, {"frequency_cm-1": 524, "symmetry": "A′ (⊥ b)", "relative_intensity": 1, "raman_active": true, "kinetic_energy": "O 75%, Ti 25%", "motion": "stretches Ti–O"}, {"frequency_cm-1": 528, "symmetry": "A″ (∥ b)", "relative_intensity": 0, "raman_active": true, "kinetic_energy": "O 97%"}, {"frequency_cm-1": 545, "symmetry": "A′ (⊥ b)", "relative_intensity": 0, "raman_active": true, "kinetic_energy": "O 94%", "motion": "stretches Ti–O"}, {"frequency_cm-1": 545, "symmetry": "A″ (∥ b)", "relative_intensity": 29, "raman_active": true, "kinetic_energy": "O 97%", "motion": "stretches Ti–O"}, {"frequency_cm-1": 559, "symmetry": "A″ (∥ b)", "relative_intensity": 2, "raman_active": true, "kinetic_energy": "O 95%"}, {"frequency_cm-1": 560, "symmetry": "A′ (⊥ b)", "relative_intensity": 24, "raman_active": true, "kinetic_energy": "O 93%", "motion": "stretches Ti–O"}, {"frequency_cm-1": 568, "symmetry": "A′ (⊥ b)", "relative_intensity": 6, "raman_active": true, "kinetic_energy": "O 95%", "motion": "stretches Ti–O"}, {"frequency_cm-1": 592, "symmetry": "A′ (⊥ b)", "relative_intensity": 0, "raman_active": true, "kinetic_energy": "O 90%"}, {"frequency_cm-1": 610, "symmetry": "A′ (⊥ b)", "relative_intensity": 7, "raman_active": true, "kinetic_energy": "O 96%", "motion": "stretches Ti–O"}, {"frequency_cm-1": 650, "symmetry": "A′ (⊥ b)", "relative_intensity": 10, "raman_active": true, "kinetic_energy": "O 72%, Ti 28%", "motion": "stretches Ti–O"}, {"frequency_cm-1": 659, "symmetry": "A″ (∥ b)", "relative_intensity": 3, "raman_active": true, "kinetic_energy": "O 78%, Ti 22%", "motion": "stretches Ti–O"}, {"frequency_cm-1": 696, "symmetry": "A″ (∥ b)", "relative_intensity": 2, "raman_active": true, "kinetic_energy": "O 80%, Ti 20%", "motion": "stretches Ti–O"}, {"frequency_cm-1": 776, "symmetry": "A″ (∥ b)", "relative_intensity": 0, "raman_active": true, "kinetic_energy": "O 96%", "motion": "stretches Ti–O"}, {"frequency_cm-1": 791, "symmetry": "A′ (⊥ b)", "relative_intensity": 28, "raman_active": true, "kinetic_energy": "O 77%, Ti 23%", "motion": "stretches Ti–O"}, {"frequency_cm-1": 800, "symmetry": "A″ (∥ b)", "relative_intensity": 0, "raman_active": true, "kinetic_energy": "O 92%", "motion": "stretches Ti–O"}, {"frequency_cm-1": 815, "symmetry": "A″ (∥ b)", "relative_intensity": 0, "raman_active": true, "kinetic_energy": "O 96%", "motion": "stretches Ti–O"}, {"frequency_cm-1": 860, "symmetry": "A′ (⊥ b)", "relative_intensity": 7, "raman_active": true, "kinetic_energy": "O 74%, Ti 26%", "motion": "stretches Ti–O"}]}, "ground_state": {"method": "r²SCAN", "program": "dft", "energy_above_hull_meV_per_atom": 0, "magnetic_order": "none"}, "notes_on_the_results": {"notes": ["The second strongest line, at 279 cm⁻¹, is 81% as strong as the strongest, so a small error could make them change places.", "The Born charges, as means over directions and each element's atoms, are 4.80 for Bi, 5.64 for Ti and −3.01 for O. A line's dipole needn't follow from the mean Born charges, since their principal values run from −5.31 to −1.51 for O.", "The remaining notes are on the crystal's structure and ground state.", "The ground state's band edges weren't searched for again with spin–orbit coupling, so its gap with that may be too wide.", "Without spin–orbit coupling, a wide gap in r²SCAN of an oxide of Bi is typically within about 10% of the measured edge of absorption."]}, "run_times": {"this_property": ["r²SCAN DFPT Γ-point phonons, permittivity and Born charges with their ground state (38 atoms, 30 k-points, further k-points of its own for the field's response): 6.5 min on 16 vCPUs (AMD EPYC).", "r²SCAN DFPT Γ-point phonons with their ground state (38 atoms, 120 k-points): 26 min on 16 vCPUs (AMD EPYC).", "Together these used 8.6 vCPU-hours."]}}